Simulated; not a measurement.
{"formula": "Mg8AuZn2", "space_group": "Immm", "property": "electric field gradients and quadrupole couplings", "method": {"name": "r²SCAN", "program": "dft", "known_error": "These runs use's own PAW data, which differ from the ground state's."}, "notes": ["The gradients are for atoms at rest. Vzz is the tensor's principal value of largest size. A coupling is the size of eQVzz/h, for the isotope's tabulated quadrupole moment Q (Stone, IAEA, INDC(NDS)-0833, 2021). A site's number counts its element's sites in the structure's order.", "Spin–orbit coupling is left out, which can move the gradients at and beside Au. In our tests it moved some heavy elements' by next to nothing, and Bi's in Bi₂Se₃ by over half."], "caution": "Some of these results are doubtful; see the notes after them.", "values": {"sites": {"Mg1": {"Vzz_1e21_V_per_m2": -0.63, "asymmetry": 0.75, "isotope": "25Mg", "quadrupole_coupling_size_MHz": 3.01, "highest_NQR_line_MHz": 0.83}, "Mg2": {"Vzz_1e21_V_per_m2": 0.49, "asymmetry": 0.09, "isotope": "25Mg", "quadrupole_coupling_size_MHz": 2.35, "highest_NQR_line_MHz": 0.705}, "Mg3": {"Vzz_1e21_V_per_m2": 1.11, "asymmetry": 0.56, "isotope": "25Mg", "quadrupole_coupling_size_MHz": 5.36, "highest_NQR_line_MHz": 1.53}, "Au": {"Vzz_1e21_V_per_m2": -8.63, "asymmetry": 0.25, "Vzz_axis": "along b", "isotope": "197Au", "quadrupole_coupling_size_MHz": 114, "highest_NQR_line_MHz": 57.7}, "Zn": {"Vzz_1e21_V_per_m2": 1.12, "asymmetry": 0.81, "isotope": "67Zn", "quadrupole_coupling_size_MHz": 3.32, "highest_NQR_line_MHz": 0.905}}}, "structure": {"cell": {"a": 4.544, "b": 7.007, "c": 13.475}, "sites": [["Mg", "4g", 0, 0.2852, 0], ["Mg", "4i", 0, 0, 0.1596], ["Mg", "8l", 0, 0.2273, 0.3462], ["Au", "2b", 0, 0.5, 0.5], ["Zn", "4j", 0.5, 0, 0.3165]], "relaxed_in": "r²SCAN", "starting_structure": "a calculated one from the Alexandria database"}, "ground_state": {"method": "r²SCAN", "program": "dft", "energy_above_hull_meV_per_atom": 40, "magnetic_order": "none"}, "notes_on_the_results": {"notes": ["At Au, a coarser mesh of k-points changes the gradient by 9%.", "By Löwdin's projections in the DFT code, Au's d orbitals hold 9.80 electrons, and dxy + dx²−y² − (dxz + dyz)/2 − dz² is 0.00, with z along the axis of Vzz. These counts move charge from anions to cations, so they compare only between sites with like neighbours, and to about 0.03 electron. A positive imbalance makes Vzz more positive, but uneven p orbitals, which aren't counted, often outweigh it.", "The gradient at Au is less sure than the known error says. Those of linear gold(I) were 11 to 38% too small, and those of square-planar gold(III) up to 1.9 mm/s off, most of all where the measured one is near zero.", "At Mg1, Mg2, Mg3 and Zn, a coarser mesh of k-points may change the gradient by up to a quarter, or by 0.04 × 10²¹ V/m² where it is small.", "Where the asymmetry is near 1, Vzz's sign and axis say little."]}, "run_times": {"this_property": ["r²SCAN single point with electric field gradients (11 atoms, 960 k-points): 92 s on 4 vCPUs (Intel Xeon).", "r²SCAN single point with electric field gradients on a coarser k-mesh as a check (11 atoms, 432 k-points): 47 s on 4 vCPUs (Intel Xeon).", "r²SCAN single point (11 atoms, 432 k-points): 46 s on 4 vCPUs (Intel Xeon).", "Together these used 12 vCPU-minutes."]}}